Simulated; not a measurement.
{"formula": "PbCu2O2", "space_group": "C2/c", "property": "relaxed structure and ground state", "method": {"name": "vdW-DF-cx", "program": "VASP 6.6.1", "in_general": "The crystal is relaxed with density functional theory in VASP, a plane-wave PAW code, using vdW-DF-cx, a nonlocal van der Waals functional, with spin. DFT starts from a learned potential's guess (PET-MAD or PET-OMat) where that lies near the starting structure, and from the starting structure too where the guess goes far. A few collinear magnetic orders are tried wherever a moment survives, and the relaxation keeps the starting symmetry unless such an order lowers it. All this is at 0 K, for perfectly ordered crystals, without zero-point energy, spin–orbit coupling or a Hubbard U. VASP gives the energies, forces and stresses, and our own optimiser moves the atoms and the cell, with the stress corrected for the finite cutoff.", "caveats": ["Spin–orbit coupling, which is left out, may narrow or close this gap. In our tests on 186 insulators with lead, pooled over methods from PBE and r²SCAN to hybrids and G₀W₀, it took 0.3 eV off the gap in the median, and up to 1.4."]}, "values": {"volume_Å3_per_atom": 14.73, "density_g_per_cm3": 8.26, "formation_energy_eV_per_atom": -0.724, "band_gap_eV": 0.51, "least_direct_gap_eV": 0.75, "magnetic_order": "none"}, "structure": {"cell": {"a": 8.095, "b": 8.197, "c": 6.079, "beta": 133.08}, "sites": [["Pb", "4e", 0, 0.3849, 0.25], ["Cu", "4a", 0, 0, 0], ["Cu", "4c", 0.25, 0.25, 0], ["O", "8f", 0.176, 0.1821, 0.2134]], "relaxed_in": "vdW-DF-cx", "starting_structure": "a measured one from the Crystallography Open Database", "before_relaxation": {"space_group": "C2/c", "cell": {"a": 8.222, "b": 8.289, "c": 6.015, "beta": 132.62}, "sites": [["Pb", "4e", 0, 0.3725, 0.25], ["Cu", "4a", 0, 0, 0], ["Cu", "4c", 0.25, 0.25, 0], ["O", "8f", 0.1708, 0.1833, 0.2101]]}}, "measured": ["Measured at an unlisted temperature: a = 8.222 Å, b = 8.289 Å, c = 6.015 Å and β = 132.62° (Szillat and Teske, Zeitschrift für anorganische und allgemeine Chemie 620, 1307, 1994; COD 1535315). The relaxed volume is 2.3% smaller. In the measured cell, the relaxed fractional coordinates put every atom within 0.11 Å of its measured place."], "notes_on_the_results": {"notes": ["Relaxed PbCu₂O₂: space group C2/c, 10 atoms in the primitive cell, 14.73 Å³ per atom, 8.26 g/cm³", "Neighbours: Pb has 4 O (2 at 2.30 and 2 at 2.48 Å) [PbO₄, all to one side, with angles of 78, 83, 87 and 154°]. Cu1 has 2 O at 1.85 Å (180° apart) and 2 Cu at 2.88 Å. Cu2 has 2 O at 1.85 Å (180° apart) and 2 Cu at 2.88 Å. O has 2 Cu at 1.85 Å (102° apart) and 2 Pb at 2.30 and 2.48 Å. The shortest Pb–Cu distance is 3.34 Å and Pb–Pb 3.58 Å.", "Formation energy: −0.724 eV per atom, from fcc Pb (space group Fm-3m), fcc Cu (space group Fm-3m) and O₂ molecules.", "Magnetism: no moments survive from a start with parallel spins.", "Band gap (vdW-DF-cx): 0.51 eV, indirect, from a point near k = (0.27, 0, −0.44) to the zone-boundary point k = (0, 1, 0). The least direct gap is 0.75 eV, at the zone-boundary point k = (0, 1, 0). Spin–orbit coupling, which is left out, may narrow or close this gap. In our tests on 186 insulators with lead, pooled over methods from PBE and r²SCAN to hybrids and G₀W₀, it took 0.3 eV off the gap in the median, and up to 1.4. Here k is in the reciprocal axes of the conventional cell."]}, "run_times": {"this_calculation": ["VASP, vdW-DF-cx single point, 3 runs (10 atoms): from 48 s (32 k-points, spin-polarised, light settings) to 1.9 min (128 k-points) on 16 vCPUs, summing to 4.5 min.", "The learned potential PET-OMat, finite-difference Hessian to precondition DFT's relaxation (10 atoms): 9 s on 4 vCPUs (Intel Xeon).", "VASP, vdW-DF-cx relaxation (10 atoms, 4×4×4 k-mesh, 4 steps): 4.1 min on 16 vCPUs (AMD EPYC).", "VASP, vdW-DF-cx single point with band energies (10 atoms, 5×5×5 k-mesh, bands at 317 k-points): 4.6 min on 16 vCPUs (Intel Xeon).", "Together these used 3.5 vCPU-hours."]}}